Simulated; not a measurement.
{"formula": "Mg2Si", "space_group": "Fm-3m", "property": "sound speeds, the Debye temperature, and rough estimates of the thermal conductivity", "method": {"name": "Christoffel's equation for sound, starting from the crystal as relaxed in vdW-DF3-opt2", "program": "VASP 6.6.1", "run_in": "vdW-DF3-opt2", "by_quantity": ["Debye temperature, longitudinal speed of sound, transverse speed of sound: vdW-DF3-opt2, from the elastic constants"], "in_general": "The elastic constants, from strained cells in the ground state's own method, give the speeds and the Debye temperature. Cahill's model gives the conductivity of a glass, and Slack's formula a rough one for the crystal, with no scattering calculated and the anharmonicity guessed from Poisson's ratio. In our test on 51 measured crystals, with r²SCAN's elastic constants, Slack's was typically off by a factor of 2.6, either way. The ground state's own program gives the stresses. Our own scripts fit the elastic constants to them, and apply the published formulas."}, "structure": {"cell": {"a": 6.334}, "sites": [["Mg", "8c", 0.25, 0.25, 0.25], ["Si", "4a", 0, 0, 0]], "relaxed_in": "vdW-DF3-opt2", "starting_structure": "a measured one from the Crystallography Open Database"}, "values": {"longitudinal_sound_speed_of_a_polycrystal_in_km/s": 7.62, "shear_sound_speed_of_a_polycrystal_in_km/s": 4.79, "Debye_mean_of_the_sound_speeds_in_km/s": 5.28, "highest_sound_speed_in_any_direction_in_km/s": 7.64, "lowest_sound_speed_in_any_direction_in_km/s": 4.78, "acoustic_impedance_of_a_polycrystal_in_MRayl": 15.3, "Debye_temperature_from_the_elastic_constants_in_K": 568, "least_lattice_thermal_conductivity_at_300_K_by_Cahill's_model_in_W/(m_K)": 1.04, "lattice_thermal_conductivity_at_300_K_by_Slack's_formula_in_W/(m_K)": 49.2}, "notes_on_the_results": {"notes": ["Sound, from the elastic constants by VASP's vdW-DF3-opt2: in a polycrystal 7.62 km/s lengthwise and 4.79 in shear, from a bulk modulus of 55.0 GPa, a shear modulus of 46.1 GPa and a density of 2.00 g/cm³. Its acoustic impedance is 15.3 MRayl.", "The three waves' speeds in km/s are 7.64, 4.78 and 4.78 along a. Over all directions they range from 4.78 to 7.64.", "Debye temperature: 568 K, from a mean speed of 5.28 km/s, which is over the single crystal's directions and weights the slowest waves most.", "Cahill's model gives 1.04 W/(m K) at 300 K for the conductivity that its lattice would have as a glass, which is roughly the least that it could have.", "Slack's formula gives 49 W/(m K) at 300 K, for 3 atoms in the primitive cell and a Grüneisen parameter of 1.19, which is only guessed from Poisson's ratio, 0.17. No scattering of phonons was calculated."]}, "run_times": {"this_calculation": ["The learned potential PET-OMat, finite-difference Hessian to precondition DFT's relaxation, 2 runs (3 atoms): 8 s each on 4 vCPUs (AMD EPYC).", "VASP, vdW-DF3-opt2 relaxation in a fixed cell for the elastic constants, 2 runs (3 atoms, 17×17×17 k-mesh, 2 steps): 1.7 to 3.3 min each on 16 vCPUs (AMD EPYC).", "Together these used 82 vCPU-minutes."]}}